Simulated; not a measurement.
{"formula": "CaNi12B6", "space_group": "R-3m", "property": "surface energy and work function", "of": {"face": "(1 0 -1 1)", "termination": "half a plane of Ca, with 2 Ni at 0.71 Å beneath it as cut"}, "method": {"name": "r²SCAN on a slab", "program": "dft", "known_error": "In our r²SCAN tests, work functions were 0.2 eV too low on average and up to 0.7 (37 faces of 16 crystals), and five elements' mean surface energies within 21% of measurement; compounds' are untested."}, "notes": ["The slab has no spin, so any moment that Ni would take up at the face is left out.", "The surface stress is rough: in our test on one face of a metal, it went from 0.8 to 1.9 N/m with the mesh and the thickness.", "The cut leaves half of one plane on each side, and a face that ends in a whole plane can have very different values.", "The cut breaks 26.0 Ca–Ni (3.06 to 3.23 Å), 26.0 Ni–Ni (2.48 to 2.57 Å), 11.6 Ni–B (2.02 Å) and 8.7 Ca–B (3.13 Å) bonds per nm², for the two new faces together.", "The slab is bare and stoichiometric. A learned potential (PET-OMat) chose its cut and starting positions, from which r²SCAN relaxed it. A reconstruction may have been missed, and no other thickness was tried."], "structure": {"cell": {"a": 9.448, "c": 7.328}, "sites": [["Ca", "3a", 0, 0, 0], ["Ni", "18g", 0.3689, 0, 0.5], ["Ni", "18h", 0.0897, 0.9103, 0.367], ["B", "18h", 0.1433, 0.8567, 0.6217]], "relaxed_in": "r²SCAN", "starting_structure": "a measured one from the Crystallography Open Database", "slab": {"atoms": 76, "thickness_A": 10.9, "surface_cell": {"a": 7.32, "b": 9.45, "gamma": 90.0}}}, "values": {"surface_energy_J_per_m2": 2.18, "work_function_eV": 3.87, "tensile_surface_stress_averaged_over_directions_N_per_m": 1.9, "outer_atoms_move_out_from_slab_middle_A": {"Ca": -0.21}}, "ground_state": {"method": "r²SCAN", "program": "dft", "energy_above_hull_meV_per_atom": 0, "magnetic_order": "none"}, "notes_on_the_results": {"notes": ["Another cut of this face gives 2.18 J/m², as the mean of its two sides."]}, "run_times": {"this_property": ["The learned potential PET-OMat, first guess at the structure, which DFT may not use (19 atoms): 11 s on 4 vCPUs (AMD EPYC).", "The learned potential PET-OMat, screening and relaxations of candidate slabs, 4 runs: from 37 s (at most 112 atoms, 1 face) to 4.4 min (at most 112 atoms, 10 faces) on 16 vCPUs, summing to 9.6 min.", "r²SCAN relaxation in a fixed cell, 4 runs (cell with vacuum): from 33 s (38 atoms, 49 k-points, 4 steps) to 85 s (57 atoms, 35 k-points, 5 steps) on 16 vCPUs (AMD EPYC), summing to 4.4 min.", "r²SCAN single point, 8 runs: from 49 s (19 atoms, 1,200 k-points) to 2.5 min (57 atoms, 80 k-points, cell with vacuum) on 16 vCPUs (AMD EPYC), summing to 12 min.", "Together these used 6.8 vCPU-hours.", "These runs were for 4 cuts of its faces together."]}}